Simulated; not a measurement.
{"material": "amorphous B₀.₉Al₀.₁O₁.₅ on Ge", "family": "amorphous insulators on silicon, germanium and other cubic channels", "design": {"channel": "Ge", "host": "B", "guest": "Al", "share": 0.1, "nitrogen": 0}, "what": "one cell of amorphous B₀.₉Al₀.₁O₁.₅", "formula": "Al5B47O78", "method": "Quenched from the melt with the learned potential PET-MAD, which also gave the vibrations, and relaxed with its cell in r²SCAN (our DFT code). The gap with vibrations is from one snapshot, so its difference from the gap at rest is noisy. A gap is at Γ. It passes over one filled level for every 20 anions, and up to as many empty ones that are spread over fewer than ten atoms. The optical permittivity is from r²SCAN in VASP.", "check_against_measurements": {"summary": "This method failed its check, against internal photoemission from one group on 12 channels and photoemission from seven groups on silicon. Between channels, a change in the insulator's conduction edge over the channel's valence edge was 0.68 eV off (root mean square), where 0.5 was allowed and predicting no change gives 0.70. A change of insulator was 0.69 eV off for electrons, against 0.64, and 0.87 for holes, against 0.92. Without silica, both were about twice as far off as predicting no change. Against internal photoemission, the conduction edges of insulators other than silica lay 0.5 eV too low on silicon, on average, and 0.5 eV too high on germanium. Barriers for holes were 0.7 eV too high on average, and Al₂O₃'s and HfO₂'s on silicon 0.9 to 2.3 eV too high. Nine of the alloy channels weren't compared, SiGe among them. The channel's gap, which the barrier for electrons subtracts, is unchecked, as are the density, the permittivity and the bonds.", "properties": {}}, "caveats": ["By our own rule, a cell is partly crystallised if its cations' strongest Bragg peak is over half a perfect crystal's. Glassy ones have 0.15 to 0.4 of it, and some lie between.", "The hybrid's gaps of these glasses can miss those of real films by about 2 eV either way. Silica's is 9.9 eV against a measured 8.9 (Afanas'ev and Stesmans, 2000)."], "quench_ps": 13.8, "partly_crystallised": false, "density_g_cm3": 1.647, "optical_permittivity_zz": 2.012, "gap_ev": {"r2scan": 6.184, "hse06": 7.277, "dielectric_dependent_pbe0": 10.543, "dielectric_dependent_pbe0_with_vibrations": 10.025}, "cations": {"Al": {"anions_around": 4.0, "median_bond_angstrom": 1.721}, "B": {"anions_around": 3.0, "median_bond_angstrom": 1.365}}, "largest_force_left_ev_angstrom": 0.054, "structure_from_learned_potential": {"lattice_angstrom": [[12.295, 0.0, 0.0], [0.0, 12.295, 0.0], [0.0, 0.0, 12.295]], "sites_fractional": [["B", 0.3165, 0.0235, 0.3428], ["O", 0.1171, 0.9633, 0.6486], ["O", 0.3458, 0.4298, 0.8036], ["B", 0.177, 0.9207, 0.7294], ["B", 0.5031, 0.9517, 0.3822], ["B", 0.436, 0.424, 0.0984], ["O", 0.8603, 0.9273, 0.425], ["O", 0.1614, 0.4042, 0.2856], ["B", 0.9715, 0.7692, 0.2444], ["O", 0.8337, 0.7966, 0.6478], ["O", 0.6409, 0.1308, 0.3839], ["B", 0.4419, 0.4896, 0.8103], ["O", 0.7923, 0.5656, 0.9584], ["O", 0.3974, 0.6915, 0.9633], ["B", 0.1289, 0.064, 0.3594], ["O", 0.5253, 0.8957, 0.2889], ["O", 0.0493, 0.6291, 0.4984], ["O", 0.8605, 0.0625, 0.0808], ["B", 0.2635, 0.4352, 0.7307], ["O", 0.5241, 0.447, 0.3489], ["O", 0.0523, 0.7677, 0.9591], ["O", 0.8855, 0.8378, 0.2572], ["B", 0.4374, 0.6253, 0.0436], ["O", 0.2338, 0.2047, 0.1264], ["O", 0.765, 0.3236, 0.6391], ["B", 0.8194, 0.8888, 0.3278], ["O", 0.5101, 0.0542, 0.7128], ["B", 0.0506, 0.8044, 0.8541], ["O", 0.9691, 0.4806, 0.5997], ["O", 0.4945, 0.6767, 0.1253], ["B", 0.5215, 0.9933, 0.8061], ["O", 0.5792, 0.9679, 0.4631], ["B", 0.8466, 0.965, 0.0289], ["B", 0.3084, 0.2529, 0.0585], ["B", 0.3606, 0.8684, 0.7843], ["B", 0.0785, 0.3884, 0.2096], ["O", 0.5273, 0.4153, 0.1596], ["B", 0.5505, 0.3844, 0.2637], ["B", 0.6522, 0.0487, 0.4584], ["O", 0.3256, 0.0926, 0.2554], ["B", 0.8328, 0.9912, 0.51], ["B", 0.9987, 0.2104, 0.7242], ["B", 0.7748, 0.5568, 0.2297], ["O", 0.0321, 0.2643, 0.8156], ["B", 0.2844, 0.4257, 0.5437], ["O", 0.7554, 0.9463, 0.9667], ["O", 0.9247, 0.888, 0.0349], ["O", 0.8893, 0.9382, 0.7648], ["Al", 0.8678, 0.3598, 0.149], ["O", 0.0144, 0.7083, 0.3281], ["O", 0.1108, 0.403, 0.9223], ["O", 0.3639, 0.3401, 0.0949], ["O", 0.6016, 0.0179, 0.8765], ["B", 0.393, 0.6829, 0.8532], ["O", 0.1369, 0.1359, 0.2744], ["B", 0.5534, 0.3278, 0.8337], ["B", 0.7261, 0.3253, 0.7467], ["B", 0.6835, 0.0302, 0.9485], ["B", 0.03, 0.5262, 0.5153], ["B", 0.4287, 0.3067, 0.58], ["Al", 0.582, 0.437, 0.4757], ["Al", 0.0519, 0.9537, 0.5251], ["O", 0.95, 0.4999, 0.7916], ["O", 0.3152, 0.2093, 0.9561], ["O", 0.2532, 0.4617, 0.4425], ["B", 0.7444, 0.6023, 0.4404], ["O", 0.0532, 0.8191, 0.4852], ["O", 0.0162, 0.7548, 0.1444], ["O", 0.4126, 0.5171, 0.0407], ["O", 0.7831, 0.6282, 0.1445], ["O", 0.7623, 0.6046, 0.3314], ["B", 0.7872, 0.1476, 0.0648], ["O", 0.022, 0.2435, 0.6223], ["O", 0.7812, 0.4489, 0.2144], ["O", 0.3202, 0.32, 0.5536], ["O", 0.7842, 0.368, 0.8269], ["B", 0.914, 0.0234, 0.7009], ["Al", 0.9741, 0.3397, 0.5379], ["B", 0.7632, 0.3098, 0.5294], ["O", 0.4393, 0.5985, 0.7988], ["O", 0.169, 0.3793, 0.7428], ["O", 0.6276, 0.2773, 0.7693], ["O", 0.2165, 0.9955, 0.3815], ["B", 0.6376, 0.2395, 0.3738], ["O", 0.7416, 0.0488, 0.5267], ["O", 0.8413, 0.6072, 0.6719], ["B", 0.1634, 0.4319, 0.3885], ["O", 0.8036, 0.2449, 0.1083], ["B", 0.0372, 0.7256, 0.435], ["O", 0.7142, 0.9116, 0.3036], ["O", 0.6382, 0.8055, 0.1614], ["B", 0.6261, 0.8681, 0.25], ["O", 0.6642, 0.3068, 0.4664], ["O", 0.9808, 0.3514, 0.2346], ["O", 0.6964, 0.1274, 0.0009], ["B", 0.745, 0.6223, 0.0377], ["O", 0.3408, 0.7599, 0.7929], ["B", 0.8963, 0.8303, 0.7334], ["O", 0.1319, 0.8691, 0.819], ["O", 0.9352, 0.1203, 0.7451], ["B", 0.451, 0.146, 0.6986], ["O", 0.5386, 0.4382, 0.8237], ["O", 0.9372, 0.406, 0.0154], ["B", 0.9187, 0.534, 0.6957], ["O", 0.8553, 0.3102, 0.4715], ["O", 0.4559, 0.907, 0.8271], ["O", 0.6795, 0.5343, 0.4969], ["O", 0.3769, 0.1796, 0.7771], ["O", 0.4945, 0.395, 0.5761], ["O", 0.288, 0.9335, 0.7313], ["O", 0.1102, 0.4179, 0.107], ["O", 0.4895, 0.2713, 0.9046], ["O", 0.6009, 0.2838, 0.2813], ["B", 0.2329, 0.145, 0.2175], ["B", 0.103, 0.3494, 0.8264], ["O", 0.9177, 0.0022, 0.5858], ["B", 0.9948, 0.8044, 0.0465], ["B", 0.3939, 0.221, 0.8789], ["O", 0.4022, 0.9882, 0.4008], ["Al", 0.8607, 0.4618, 0.8978], ["O", 0.4648, 0.2041, 0.6048], ["O", 0.2729, 0.4904, 0.632], ["O", 0.0452, 0.0561, 0.427], ["B", 0.8232, 0.6941, 0.6046], ["O", 0.7974, 0.6856, 0.4979], ["O", 0.6517, 0.6809, 0.0169], ["B", 0.5931, 0.7231, 0.1021], ["O", 0.0629, 0.4326, 0.4542], ["B", 0.0514, 0.4074, 0.0149], ["O", 0.9692, 0.7663, 0.7849]]}, "structure_after_r2scan": {"lattice_angstrom": [[13.552, 0.083, -0.32], [0.083, 12.245, -0.111], [-0.32, -0.111, 11.497]], "sites_fractional": [["B", 0.356, 0.0264, 0.3781], ["O", 0.121, 0.9657, 0.6507], ["O", 0.3468, 0.444, 0.832], ["B", 0.182, 0.9239, 0.7346], ["B", 0.5301, 0.9624, 0.3996], ["B", 0.4484, 0.4444, 0.0934], ["O", 0.884, 0.9582, 0.3851], ["O", 0.1337, 0.3646, 0.3234], ["B", 0.9348, 0.7589, 0.2286], ["O", 0.8428, 0.8056, 0.6366], ["O", 0.6783, 0.1383, 0.3712], ["B", 0.4348, 0.4995, 0.8209], ["O", 0.8066, 0.5483, 0.9995], ["O", 0.4271, 0.7204, 0.968], ["B", 0.1815, 0.0609, 0.3692], ["O", 0.5503, 0.907, 0.2978], ["O", 1.0, 0.64, 0.5126], ["O", 0.8418, 0.0098, 0.0512], ["B", 0.2702, 0.4487, 0.7508], ["O", 0.5331, 0.4446, 0.3403], ["O", 0.0432, 0.7974, 0.9584], ["O", 0.8556, 0.8284, 0.2344], ["B", 0.4624, 0.648, 0.05], ["O", 0.2914, 0.2179, 0.1506], ["O", 0.7595, 0.3262, 0.6567], ["B", 0.8207, 0.9041, 0.3075], ["O", 0.4739, 0.0755, 0.6868], ["B", 0.0594, 0.8183, 0.8454], ["O", 0.9273, 0.4845, 0.5966], ["O", 0.5278, 0.6868, 0.1346], ["B", 0.5047, 0.013, 0.7798], ["O", 0.6039, 0.9993, 0.4756], ["B", 0.8137, 0.9218, 0.9821], ["B", 0.3354, 0.2728, 0.0675], ["B", 0.3588, 0.8865, 0.7835], ["B", 0.0677, 0.3262, 0.2345], ["O", 0.5402, 0.4153, 0.1376], ["B", 0.5623, 0.3846, 0.2498], ["B", 0.6855, 0.0544, 0.4494], ["O", 0.3675, 0.0998, 0.2903], ["B", 0.8611, 0.008, 0.4865], ["B", 0.0187, 0.2239, 0.7143], ["B", 0.7798, 0.5063, 0.26], ["O", 0.0673, 0.2663, 0.8104], ["B", 0.2589, 0.4461, 0.5417], ["O", 0.7286, 0.9258, 0.9116], ["O", 0.8715, 0.8301, 0.9789], ["O", 0.9065, 0.9547, 0.7503], ["Al", 0.879, 0.3096, 0.156], ["O", 0.9719, 0.7026, 0.3232], ["O", 0.0945, 0.413, 0.9389], ["O", 0.3733, 0.3727, 0.0929], ["O", 0.5946, 0.0325, 0.8314], ["B", 0.4032, 0.701, 0.8526], ["O", 0.1932, 0.134, 0.2813], ["B", 0.5442, 0.3359, 0.8288], ["B", 0.7149, 0.3271, 0.765], ["B", 0.6738, 0.0216, 0.9065], ["B", 0.9808, 0.5358, 0.513], ["B", 0.4001, 0.3227, 0.5432], ["Al", 0.5714, 0.4328, 0.4845], ["Al", 0.0643, 0.9535, 0.5147], ["O", 0.9209, 0.4782, 0.8015], ["O", 0.3304, 0.2278, 0.957], ["O", 0.1736, 0.4848, 0.485], ["B", 0.7299, 0.5742, 0.4703], ["O", 0.043, 0.8201, 0.474], ["O", 0.9755, 0.7397, 0.1252], ["O", 0.4271, 0.5443, 0.0455], ["O", 0.7539, 0.5943, 0.1922], ["O", 0.7714, 0.5196, 0.3794], ["B", 0.7889, 0.1084, 0.0445], ["O", 0.0192, 0.2683, 0.6074], ["O", 0.8091, 0.4102, 0.2166], ["O", 0.3084, 0.3592, 0.4986], ["O", 0.7668, 0.3551, 0.8617], ["B", 0.9387, 0.0377, 0.6882], ["Al", 0.9411, 0.3451, 0.5239], ["B", 0.7493, 0.3081, 0.5405], ["O", 0.4324, 0.6075, 0.7988], ["O", 0.1806, 0.4033, 0.7644], ["O", 0.6189, 0.2949, 0.7658], ["O", 0.2643, 0.0055, 0.4158], ["B", 0.6507, 0.2434, 0.3669], ["O", 0.7724, 0.0435, 0.5183], ["O", 0.8394, 0.6238, 0.6993], ["B", 0.1118, 0.4304, 0.4104], ["O", 0.8205, 0.1965, 0.1035], ["B", 0.0063, 0.727, 0.434], ["O", 0.7226, 0.9303, 0.3122], ["O", 0.655, 0.8193, 0.1619], ["B", 0.6402, 0.8833, 0.2558], ["O", 0.6558, 0.3065, 0.4755], ["O", 0.9794, 0.288, 0.256], ["O", 0.7029, 0.1103, 0.9739], ["B", 0.7474, 0.6014, 0.0705], ["O", 0.3503, 0.7761, 0.789], ["B", 0.9118, 0.8449, 0.717], ["O", 0.1471, 0.8627, 0.8231], ["O", 0.9636, 0.1331, 0.7375], ["B", 0.4161, 0.1648, 0.67], ["O", 0.5235, 0.4459, 0.8242], ["O", 0.94, 0.3718, 0.027], ["B", 0.8936, 0.5316, 0.7075], ["O", 0.829, 0.2966, 0.4763], ["O", 0.4486, 0.9306, 0.8174], ["O", 0.6549, 0.533, 0.5271], ["O", 0.3616, 0.2106, 0.7574], ["O", 0.4753, 0.392, 0.563], ["O", 0.2813, 0.9478, 0.7406], ["O", 0.0988, 0.3461, 0.125], ["O", 0.4883, 0.2695, 0.8919], ["O", 0.6159, 0.2876, 0.267], ["B", 0.285, 0.1514, 0.2404], ["B", 0.1157, 0.3617, 0.8373], ["O", 0.944, 0.018, 0.5641], ["B", 0.9607, 0.7911, 0.0204], ["B", 0.3926, 0.2385, 0.8692], ["O", 0.435, 0.9738, 0.4284], ["Al", 0.8547, 0.4426, 0.9217], ["O", 0.4104, 0.2124, 0.5632], ["O", 0.2861, 0.4944, 0.6457], ["O", 0.093, 0.0422, 0.409], ["B", 0.8177, 0.6988, 0.6138], ["O", 0.7741, 0.6716, 0.5092], ["O", 0.6741, 0.6723, 0.0305], ["B", 0.6179, 0.7262, 0.1097], ["O", 0.0087, 0.448, 0.4377], ["B", 0.0434, 0.3747, 0.0288], ["O", 0.9897, 0.7856, 0.7592]]}, "run_times": ["r²SCAN and HSE06 on the channel's crystal in our DFT code (8 atoms): 44 s on 16 vCPUs (Intel Xeon).", "melt, quench and vibrations of the glass with PET-MAD, 6 runs (130 atoms): 1,109 to 1,446 s each on 4 vCPUs (Intel Xeon).", "r²SCAN relaxation of the glass in our DFT code, 6 runs (130 atoms): 233 to 2,054 s each on 16 vCPUs (AMD EPYC, Intel Xeon).", "levels of the glass in our DFT code, once with HSE06 and twice with dielectric-dependent PBE0, 6 runs (130 atoms): 219 to 491 s each on 16 vCPUs (AMD EPYC, Intel Xeon).", "melt and quench of the insulator on the channel with PET-MAD, 10 runs (264 atoms): 1,497 to 3,263 s each on 16 vCPUs (AMD EPYC).", "r²SCAN relaxation of the stack in our DFT code, 10 runs (264 atoms): 320 to 585 s each on 16 vCPUs (AMD EPYC, Intel Xeon)."]}